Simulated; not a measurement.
{"series": "decomposition of an adsorbed fragment, as a guest atom changes (reaction: SiH₂* → SiH* + H*; crystal: Si; face: (001)-2×1; cover of the other sites: none; bridging the two atoms of one dimer (Si and Si))", "what_changes": "a guest atom", "about": "These values are gathered from the members' own records, and the series may have further members that aren't given here. A pair of members is compared in the methods that have both. The methods disagree on it if two put it in opposite orders, each by more than any stated margin, and it's otherwise too close to tell if one is within that margin. Signs are counted likewise. A percentage is null where the mean size is within the margin. Agreement between methods doesn't show that they're right.", "quantities": [{"quantity": "the barrier from the lowest earlier minimum on the surface to the saddle, in eV", "methods_and_checks": ["Plane-wave PAW DFT on slabs in the DFT code, with no zero-point terms. A learned potential proposed the structures, r²SCAN+rVV10 converged them, and any other method is a single point on those. This sort of step missed our check against measurements. Against a barrier that we estimated from the measured lifetime of SiH₃ on Si(001) and an assumed prefactor, with zero-point terms added and the lowest of our mechanisms, r²SCAN+rVV10 was 0.34 eV too low (36% of its size). On the same structures the error was 0.34 eV (37%) in HSE06-D3(BJ), 0.53 eV (56%) in rev-vdW-DF2, 0.40 eV (43%) in RPBE. RPBE has no dispersion term, so can put a state that dispersion binds, as it does a large adsorbed molecule, far too high. The methods' agreement is therefore also counted without it."], "members": [{"member": "none", "note": "Its own record lists a doubt.", "r²SCAN+rVV10": 1.1, "HSE06-D3(BJ)": 1.21, "rev-vdW-DF2": 1.02, "RPBE": 1.05}, {"member": "with one C atom in the nearest like top site that isn't bonded to the site", "note": "Its own record lists a doubt.", "r²SCAN+rVV10": 1.13, "HSE06-D3(BJ)": 1.23, "rev-vdW-DF2": 1.04, "RPBE": 1.08}, {"member": "with one C atom just under the site", "note": "No path was found."}, {"member": "with one Ge atom in the nearest like top site that isn't bonded to the site", "note": "Its own record lists a doubt.", "r²SCAN+rVV10": 1.09, "HSE06-D3(BJ)": 1.2, "rev-vdW-DF2": 1.01, "RPBE": 1.04}, {"member": "with one Ge atom just under the site", "note": "Its own record lists a doubt.", "r²SCAN+rVV10": 1.07, "HSE06-D3(BJ)": 1.18, "rev-vdW-DF2": 0.98, "RPBE": 1.01}, {"member": "with one P atom in the nearest like top site that isn't bonded to the site", "r²SCAN+rVV10": 0.81, "HSE06-D3(BJ)": 0.88, "rev-vdW-DF2": 0.7, "RPBE": 0.76}, {"member": "with one P atom just under the site", "r²SCAN+rVV10": 0.72, "HSE06-D3(BJ)": 0.82, "rev-vdW-DF2": 0.61, "RPBE": 0.64}], "agreement": {"margin": 0.03, "all methods but RPBE": {"on_each_member's_sign": {"agree": 6, "disagree": 0}, "on_each_pair's_order": {"agree": 10, "disagree": 0, "too_close_to_tell": 5}}, "all methods": {"on_each_member's_sign": {"agree": 6, "disagree": 0}, "on_each_pair's_order": {"agree": 10, "disagree": 0, "too_close_to_tell": 5}}, "HSE06-D3(BJ) against r²SCAN+rVV10": {"on_each_member's_sign": {"agree": 6, "disagree": 0}, "on_each_pair's_order": {"agree": 10, "disagree": 0, "too_close_to_tell": 5}, "mean_difference": 0.1, "mean_absolute_difference_as_percent_of_the_mean_size": 10.1, "mean_absolute_difference_in_changes_between_members_as_percent_of_their_mean_size": 8.2}, "rev-vdW-DF2 against r²SCAN+rVV10": {"on_each_member's_sign": {"agree": 6, "disagree": 0}, "on_each_pair's_order": {"agree": 10, "disagree": 0, "too_close_to_tell": 5}, "mean_difference": -0.0933, "mean_absolute_difference_as_percent_of_the_mean_size": 9.5, "mean_absolute_difference_in_changes_between_members_as_percent_of_their_mean_size": 8.2}, "RPBE against r²SCAN+rVV10": {"on_each_member's_sign": {"agree": 6, "disagree": 0}, "on_each_pair's_order": {"agree": 11, "disagree": 0, "too_close_to_tell": 4}, "mean_difference": -0.0567, "mean_absolute_difference_as_percent_of_the_mean_size": 5.7, "mean_absolute_difference_in_changes_between_members_as_percent_of_their_mean_size": 6.1}}}, {"quantity": "the largest rise on the whole way from the reactants to the products, any desorption included, in eV", "methods_and_checks": ["Plane-wave PAW DFT on slabs in the DFT code, with no zero-point terms. A learned potential proposed the structures, r²SCAN+rVV10 converged them, and any other method is a single point on those. This sort of step missed our check against measurements. Against a barrier that we estimated from the measured lifetime of SiH₃ on Si(001) and an assumed prefactor, with zero-point terms added and the lowest of our mechanisms, r²SCAN+rVV10 was 0.34 eV too low (36% of its size). On the same structures the error was 0.34 eV (37%) in HSE06-D3(BJ), 0.53 eV (56%) in rev-vdW-DF2, 0.40 eV (43%) in RPBE. RPBE has no dispersion term, so can put a state that dispersion binds, as it does a large adsorbed molecule, far too high. The methods' agreement is therefore also counted without it."], "members": [{"member": "none", "note": "Its own record lists a doubt.", "r²SCAN+rVV10": 1.1, "HSE06-D3(BJ)": 1.21, "rev-vdW-DF2": 1.02, "RPBE": 1.05}, {"member": "with one C atom in the nearest like top site that isn't bonded to the site", "note": "Its own record lists a doubt.", "r²SCAN+rVV10": 1.13, "HSE06-D3(BJ)": 1.23, "rev-vdW-DF2": 1.04, "RPBE": 1.08}, {"member": "with one C atom just under the site", "note": "No path was found."}, {"member": "with one Ge atom in the nearest like top site that isn't bonded to the site", "note": "Its own record lists a doubt.", "r²SCAN+rVV10": 1.09, "HSE06-D3(BJ)": 1.2, "rev-vdW-DF2": 1.01, "RPBE": 1.04}, {"member": "with one Ge atom just under the site", "note": "Its own record lists a doubt.", "r²SCAN+rVV10": 1.07, "HSE06-D3(BJ)": 1.18, "rev-vdW-DF2": 0.98, "RPBE": 1.01}, {"member": "with one P atom in the nearest like top site that isn't bonded to the site", "r²SCAN+rVV10": 0.81, "HSE06-D3(BJ)": 0.88, "rev-vdW-DF2": 0.7, "RPBE": 0.76}, {"member": "with one P atom just under the site", "r²SCAN+rVV10": 0.72, "HSE06-D3(BJ)": 0.82, "rev-vdW-DF2": 0.61, "RPBE": 0.64}], "agreement": {"margin": 0.03, "all methods but RPBE": {"on_each_member's_sign": {"agree": 6, "disagree": 0}, "on_each_pair's_order": {"agree": 10, "disagree": 0, "too_close_to_tell": 5}}, "all methods": {"on_each_member's_sign": {"agree": 6, "disagree": 0}, "on_each_pair's_order": {"agree": 10, "disagree": 0, "too_close_to_tell": 5}}, "HSE06-D3(BJ) against r²SCAN+rVV10": {"on_each_member's_sign": {"agree": 6, "disagree": 0}, "on_each_pair's_order": {"agree": 10, "disagree": 0, "too_close_to_tell": 5}, "mean_difference": 0.1, "mean_absolute_difference_as_percent_of_the_mean_size": 10.1, "mean_absolute_difference_in_changes_between_members_as_percent_of_their_mean_size": 8.2}, "rev-vdW-DF2 against r²SCAN+rVV10": {"on_each_member's_sign": {"agree": 6, "disagree": 0}, "on_each_pair's_order": {"agree": 10, "disagree": 0, "too_close_to_tell": 5}, "mean_difference": -0.0933, "mean_absolute_difference_as_percent_of_the_mean_size": 9.5, "mean_absolute_difference_in_changes_between_members_as_percent_of_their_mean_size": 8.2}, "RPBE against r²SCAN+rVV10": {"on_each_member's_sign": {"agree": 6, "disagree": 0}, "on_each_pair's_order": {"agree": 11, "disagree": 0, "too_close_to_tell": 4}, "mean_difference": -0.0567, "mean_absolute_difference_as_percent_of_the_mean_size": 5.7, "mean_absolute_difference_in_changes_between_members_as_percent_of_their_mean_size": 6.1}}}, {"quantity": "the reaction energy, in eV", "methods_and_checks": ["Plane-wave PAW DFT on slabs in the DFT code, with no zero-point terms. A learned potential proposed the structures, r²SCAN+rVV10 converged them, and any other method is a single point on those. This sort of step missed our check against measurements. Against a barrier that we estimated from the measured lifetime of SiH₃ on Si(001) and an assumed prefactor, with zero-point terms added and the lowest of our mechanisms, r²SCAN+rVV10 was 0.34 eV too low (36% of its size). On the same structures the error was 0.34 eV (37%) in HSE06-D3(BJ), 0.53 eV (56%) in rev-vdW-DF2, 0.40 eV (43%) in RPBE. RPBE has no dispersion term, so can put a state that dispersion binds, as it does a large adsorbed molecule, far too high. The methods' agreement is therefore also counted without it."], "members": [{"member": "none", "note": "Its own record lists a doubt.", "r²SCAN+rVV10": 0.07, "HSE06-D3(BJ)": 0.14, "rev-vdW-DF2": 0.17, "RPBE": 0.2}, {"member": "with one C atom in the nearest like top site that isn't bonded to the site", "note": "Its own record lists a doubt.", "r²SCAN+rVV10": -0.33, "HSE06-D3(BJ)": -0.38, "rev-vdW-DF2": -0.34, "RPBE": -0.31}, {"member": "with one C atom just under the site", "r²SCAN+rVV10": -0.51, "HSE06-D3(BJ)": -0.48, "rev-vdW-DF2": -0.46, "RPBE": -0.42}, {"member": "with one Ge atom in the nearest like top site that isn't bonded to the site", "note": "Its own record lists a doubt.", "r²SCAN+rVV10": 0.07, "HSE06-D3(BJ)": 0.14, "rev-vdW-DF2": 0.17, "RPBE": 0.21}, {"member": "with one Ge atom just under the site", "note": "Its own record lists a doubt.", "r²SCAN+rVV10": 0.06, "HSE06-D3(BJ)": 0.13, "rev-vdW-DF2": 0.16, "RPBE": 0.2}, {"member": "with one P atom in the nearest like top site that isn't bonded to the site", "r²SCAN+rVV10": -0.08, "HSE06-D3(BJ)": -0.06, "rev-vdW-DF2": -0.16, "RPBE": -0.11}, {"member": "with one P atom just under the site", "r²SCAN+rVV10": -0.18, "HSE06-D3(BJ)": -0.04, "rev-vdW-DF2": -0.2, "RPBE": -0.2}], "agreement": {"margin": 0.03, "all methods but RPBE": {"on_each_member's_sign": {"agree": 7, "disagree": 0}, "on_each_pair's_order": {"agree": 17, "disagree": 0, "too_close_to_tell": 4}}, "all methods": {"on_each_member's_sign": {"agree": 7, "disagree": 0}, "on_each_pair's_order": {"agree": 17, "disagree": 0, "too_close_to_tell": 4}}, "HSE06-D3(BJ) against r²SCAN+rVV10": {"on_each_member's_sign": {"agree": 7, "disagree": 0}, "on_each_pair's_order": {"agree": 17, "disagree": 0, "too_close_to_tell": 4}, "mean_difference": 0.05, "mean_absolute_difference_as_percent_of_the_mean_size": 34.6, "mean_absolute_difference_in_changes_between_members_as_percent_of_their_mean_size": 25.5}, "rev-vdW-DF2 against r²SCAN+rVV10": {"on_each_member's_sign": {"agree": 7, "disagree": 0}, "on_each_pair's_order": {"agree": 18, "disagree": 0, "too_close_to_tell": 3}, "mean_difference": 0.0343, "mean_absolute_difference_as_percent_of_the_mean_size": 35.4, "mean_absolute_difference_in_changes_between_members_as_percent_of_their_mean_size": 32.0}, "RPBE against r²SCAN+rVV10": {"on_each_member's_sign": {"agree": 7, "disagree": 0}, "on_each_pair's_order": {"agree": 18, "disagree": 0, "too_close_to_tell": 3}, "mean_difference": 0.0671, "mean_absolute_difference_as_percent_of_the_mean_size": 43.8, "mean_absolute_difference_in_changes_between_members_as_percent_of_their_mean_size": 33.8}}}]}